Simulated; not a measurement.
{"formula": "Y12MgCo6", "space_group": "Im-3", "property": "magnetocrystalline anisotropy and orbital moments", "method": {"name": "r²SCAN with spin–orbit coupling, by second variation with a local stand-in for r²SCAN's exchange–correlation kernel in the spins' response", "program": "dft", "known_error": "We haven't tested its orbital moments against measurements."}, "notes": ["Orbital moments are means over a site's atoms, within atomic spheres, in second variation, and positive where parallel to the atom's spin.", "The finest k-mesh has 125 points, with 252 empty bands and a smearing of 0.1 eV.", "The remaining notes are on the crystal's structure and ground state.", "r²SCAN puts the magnetic metals Cr, Fe and Co too low in energy beside many of their compounds, so one that has been made can seem unstable, most of all where that element is among its competing phases.", "r²SCAN can give a metal moments that are too large, or that the real one lacks, and can choose the wrong order."], "values": {"anisotropy_constant_MJ_per_m3": null, "orbital_moments_μB": {"spins along a": {"Y": -0.004, "Co": 0.046}}}, "structure": {"cell": {"a": 9.804}, "sites": [["Y", "24g", 0, 0.1916, 0.3053], ["Mg", "2a", 0, 0, 0], ["Co", "12e", 0.1108, 0, 0.5]], "relaxed_in": "r²SCAN", "starting_structure": "a calculated one from the Alexandria database"}, "ground_state": {"method": "r²SCAN", "program": "dft", "energy_above_hull_meV_per_atom": 26, "magnetic_order": "ferrimagnetic"}, "notes_on_the_results": {"notes": ["Spin–orbit coupling is added to the collinear state by second variation. In r²SCAN the spin moments within atomic spheres are Y −0.14, Mg −0.17, Co 1.02 μB.", "The crystal and its order are cubic, so to second order in the coupling no direction is favoured. The fourth-order constant that is left isn't calculated. In a metal it is usually some hundredths of a MJ/m³, but can be much more where an atom has a large orbital moment."]}, "run_times": {"this_property": ["r²SCAN single point with force-theorem magnetic anisotropy (19 atoms, 5×5×5 k-mesh, spin-polarised): 1.7 min on 16 vCPUs (Intel Xeon)."]}}